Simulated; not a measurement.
{"step": "CNH2* → NH2* + C*", "face": "Mo(111)", "about": "Part of a network of reactions for the thermal atomic layer deposition of Mo on itself. The slab was cut from the crystal at rev-vdW-DF2's lattice (a = 3.149 Å), and is 9.7 Å thick, with its lowest 50% of atoms held. In rev-vdW-DF2 its surface energy is 8% above that of the lowest face that was tried, (110). In rev-vdW-DF2's tests of this slab with Cl, CO and an adatom, a finer k-mesh than the energies' moved an energy of adsorption by up to 0.03 eV (1.5%), a wider cell (where the site was the same) by 0.010 eV (0.6%), and more held layers by 0.06 eV (3.7%), where the percentages are of those energies' mean size.", "method": "Plane-wave PAW DFT in our DFT code. rev-vdW-DF2 made the structures and vibrations, from starts that learned potentials proposed, and r²SCAN+rVV10, optB88-vdW and RPBE are single points on those structures. optB88-vdW is close kin to rev-vdW-DF2, so their agreement shows little, and RPBE has no dispersion, so it binds large fragments too weakly. A star marks what is adsorbed. Each fragment is alone in its cell on a clean face, where a film that grows is crowded and rough. Energies are electronic, with no zero-point energy unless they say so. The slab is Mo84, with its lowest 42 atoms held, in a cell of 1.20 nm² by 25 Å, with a dipole correction. Its k-mesh is 2×2 shifted for structures and 3×3 shifted for energies, which are extrapolated from a Gaussian smearing of 0.2 eV. Each energy had a search for lower electronic states. rev-vdW-DF2's also tested for a magnet, and the other methods have spin only where it found one. Wavenumbers are with the slab held still, so by the reduced mass the stretch of a bond to one of its atoms is too low, by up to about half where that atom is much the lighter. Reactants and products are each at their lowest found, and apart, from runs that aren't among those timed here. Atoms count as bonded within 1.22 times the sum of their covalent radii plus 0.1 Å, and hollows of different stacking aren't told apart.", "search": "The learned potential PET-MAD began 18 scans and 40 guesses with the bonds half made, and refined the lowest, which it also tried at 24 other places. Another learned potential climbed from 32 copies of the lowest tops. DFT tried 1 of the lowest paths, and a lower one may exist. Moves between sites and conformers are taken to be faster than the step. One calculator jumped between all these structures, which is the likely cause of any warning on its trajectory's energy.", "known_errors": ["Against 15 barriers of small molecules on Ru, Rh, Ir and NiAl, derived from measurements (three are those of functionals that match molecular beams, one of them RPBE), the mean absolute error was 0.41 eV (46% of the mean size) in rev-vdW-DF2, 0.50 (55%) in r²SCAN+rVV10, 0.35 (39%) in optB88-vdW and 0.16 (18%) in RPBE. On average rev-vdW-DF2 put the 7 from the gas 0.56 eV (77%) too low, the 5 splittings on the surface 0.29 eV (31%) too low and the 3 recombinations 0.28 eV (22%) too high. In rev-vdW-DF2, 29 differences between them of over 0.2 eV (0.87 on average) were 58% off, and 86% had the right sign. So rev-vdW-DF2 missed our pass mark (0.2 eV and 25%, with differences under 50% off and 85% right in sign). RPBE met it. Trends between faces are barely tested. No measured case had a halogen, a precursor or a large ligand, or was on Mo or a silicide.", "A random 162 steps were searched again on PET-MAD alone, about three times as hard and from another seed. In rev-vdW-DF2 its top was over 0.1 eV lower (about 14% of a typical barrier) in 24, and that much higher in 11. Only 10 of the lower ones were converged saddles that lead to the products, and those were at most 0.5 eV lower.", "As a test of the program alone, VASP made r²SCAN+rVV10 single points on the same structures for 1099 steps of smaller fragments without spin. Its barriers differed from our DFT code's by a mean 0.004 eV (0.6% of their mean size), and by at most 0.03."], "outcome": "The top is a saddle that was converged on DFT's forces, with a negative curvature along its mode. DFT relaxations from its two sides gave the structures before and after it. Those could stop at 0.05 eV/Å, so either may be a shelf and no true minimum.", "top_above_the_reactants_eV": {"rev-vdW-DF2": 0.91, "r²SCAN+rVV10": 0.95, "optB88-vdW": 0.86, "RPBE": 0.82, "range": "0.13 eV, 15% of their mean size (0.09 eV without RPBE)"}, "reaction_energy_eV": {"rev-vdW-DF2": -0.58, "r²SCAN+rVV10": -0.7, "optB88-vdW": -0.64, "RPBE": -0.63, "range": "0.12 eV, 19% of their mean size (0.12 eV without RPBE)", "signs": "agree"}, "rates": {"about": "By transition-state theory, at kT/h over the highest in free energy of the top and the two sides, with no tunnelling, diffusion or count of equivalent paths. Where two fragments meet, a constant is per site, and is to be multiplied by both coverages. The adsorbate's atoms vibrate harmonically on a rigid slab, with imaginary modes and those under 50 cm⁻¹ raised to that, which understates the entropy of what is loosely bound.", "°C": [200, 300, 400], "forward": {"rev-vdW-DF2_zero_point_change_to_the_top_eV": -0.1, "rev-vdW-DF2_prefactor_over_the_top_at_300_°C_per_s": "2.1e+13", "log10_rate_constant_per_s": {"rev-vdW-DF2": [4.6, 6.2, 7.3], "r²SCAN+rVV10": [4.1, 5.8, 7.0], "optB88-vdW": [5.1, 6.6, 7.7], "RPBE": [5.6, 7.0, 8.0], "range": [1.5, 1.2, 1.0], "range_without_RPBE": [1.0, 0.8, 0.7]}}, "backward": {"rev-vdW-DF2_zero_point_change_to_the_top_eV": -0.03, "rev-vdW-DF2_prefactor_over_the_top_at_300_°C_per_s": "7.0e+12", "log10_rate_constant_per_s": {"rev-vdW-DF2": [-2.7, 0.1, 2.0], "r²SCAN+rVV10": [-4.5, -1.5, 0.7], "optB88-vdW": [-2.9, -0.1, 1.8], "RPBE": [-2.3, 0.4, 2.3], "range": [2.2, 1.9, 1.6], "range_without_RPBE": [1.8, 1.6, 1.3]}}}, "in_rev-vdW-DF2": {"apart": {"CNH2*": "C to 4 Mo; N to 1 Mo", "C*": "C to 4 Mo", "NH2*": "N to 2 Mo"}, "along_the_path": {"before": {"eV_against_the_top_on_the_structures_mesh": -0.89, "parting_C1–N2_Å": 1.44, "bonded": "C to 4 Mo; N to 1 Mo"}, "top": {"eV_against_the_top_on_the_structures_mesh": 0.0, "parting_C1–N2_Å": 2.07, "bonded": "C to 4 Mo; N to 1 Mo"}, "after": {"eV_against_the_top_on_the_structures_mesh": -1.72, "parting_C1–N2_Å": 3.95, "bonded": "C to 4 Mo; N to 2 Mo"}}, "at_the_top": {"bonds_to_the_slab_Å": {"C1–Mo(s)": [2.06, 2.07, 2.1, 2.23], "N2–Mo(s)": [2.06]}, "own_bonds_Å": {"N2–H3": 1.02, "N2–H4": 1.02}, "bader_charge_e": -1.3, "bader_charges_e": {"C1": -1.01, "N2": -1.03, "H3": 0.37, "H4": 0.37}, "work_function_eV": {"clean": 4.27, "with_it": 4.05}, "d_band_centre_of_the_bonded_atoms_when_clean_eV": -0.17, "largest_move_of_a_slab_atom_Å": 0.22, "wavenumbers_cm-1": "339i 98 320 387 457 466 488 620 626 1470 3384 3490", "structure_Å": "C1 0.00 0.00 0.42; N2 -1.17 0.68 1.99; H3 -0.42 1.04 2.60; H4 -1.49 -0.22 2.34; Mo(s) -0.77 -0.78 -1.38; Mo(s) 1.06 1.36 -0.73; Mo(s) -1.60 1.52 0.16; Mo(s) 1.63 -1.21 0.06"}}, "notes_on_the_results": {"doubts": ["The minimum just after the top lies 0.24 eV below the products apart, so the way back from there is that much higher."]}, "run_times": ["a search for a fragment's poses with the learned potential PET-MAD (88 atoms): 127 s on 16 vCPUs (AMD EPYC).", "a search for a step's saddles with the learned potential PET-MAD (88 atoms): 1,420 s on 16 vCPUs (Intel Xeon).", "rev-vdW-DF2 search for a saddle and its ends in our DFT code, with the learned potential PET-MAD choosing the steps (88 atoms): 1,263 s on 16 vCPUs (AMD EPYC).", "rev-vdW-DF2 relaxation of a slab in our DFT code (84 atoms): 71 s on 16 vCPUs (Intel Xeon).", "rev-vdW-DF2 single point on a slab in our DFT code, with a search for lower electronic states, 3 runs (84 to 88 atoms): 55 to 929 s each on 16 vCPUs (AMD EPYC, Intel Xeon).", "r²SCAN+rVV10 single point on a slab in our DFT code, with a search for lower electronic states, 2 runs (84 to 88 atoms): 183 to 261 s each on 16 vCPUs (AMD EPYC).", "optB88-vdW single point on a slab in our DFT code, with a search for lower electronic states, 2 runs (84 to 88 atoms): 81 to 286 s each on 16 vCPUs (Intel Xeon).", "RPBE single point on a slab in our DFT code, with a search for lower electronic states, 2 runs (84 to 88 atoms): 93 to 168 s each on 16 vCPUs (AMD EPYC, Intel Xeon).", "searches for saddles and their ends with a learned potential, and not DFT (88 atoms): 19 s on one shared H100.", "rev-vdW-DF2 force constants of an adsorbate by finite differences in our DFT code (88 atoms): 2,305 s on 16 vCPUs (Intel Xeon)."]}